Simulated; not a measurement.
{"material": "amorphous Si₈₅Ta₁₅ oxynitride with 29% N", "family": "silicate, aluminate and oxynitride glasses", "design": {"Al": 0, "Mg": 0, "Sr": 0, "La": 0, "Y": 0, "Sc": 0, "Ta": 15, "Ti": 0, "nitrogen": 29}, "nominal_atomic_percent": {"Si": 30.23, "Ta": 5.33, "O": 45.75, "N": 18.69}, "method": "A learned potential (a NEP fitted to r²SCAN) cooled 16 melts of about 400 atoms from 4122 K at 7 K/ps in LAMMPS. Anions were kept from pairing in the melts, and any percentage of N in the name is of the anions. The densities and neighbours are the potential's, at 300 K, over the 16 that stayed amorphous. The mean coordination counts the anions around a cation, which lie within 2.1 Å of Si and 2.6 Å of Ta, or 0.1 Å more for nitrogen. The neighbours are counted in the same way. The rest are means over small cells, which the potential quenched faster. r²SCAN in the DFT code relaxed the atoms without spin, in a cell whose volume the potential had set, and HSE06 was run on the result. A gap lies between a cell's highest filled and lowest empty levels at Γ, so tail and defect states count. The formation energy is from the elements' crystals and O₂ and N₂ molecules, with no correction. The quench is many orders of magnitude faster than any real melt's, and the glass has no hydrogen or pores, so a deposited film may be denser or lighter. This composition may crystallise, unmix or lose nitrogen when it is really melted.", "check_against_measurements": {"summary": "This method's density was compared with 56 measurements on bulk silicate, aluminate and oxynitride glasses, of which 23 were new after the potential's last refit. It was 4% low on average and 11% low at worst, in the only glass with Ta, and a change between two glasses was off by 3.7% (root mean square). Only one glass had Ti, and every one with nitrogen also had Mg, Sr, Sc, Y or La. The number density is the same quantity over the known mean mass, so it has the same errors. No deposited film was compared, and nor was any gap, formation energy or coordination number.", "properties": {"density": {"bar": "met", "least_change_taken_as_resolved": "8%"}, "number density": {"bar": "met", "least_change_taken_as_resolved": "8%"}}}, "density_g_per_cm3": {"mean": 3.377, "standard_error": 0.014}, "atoms_per_nm3": {"mean": 72.43, "standard_error": 0.325}, "mean_coordination": {"mean": 4.15, "standard_error": 0.004}, "formation_energy_ev_per_atom": {"mean": -2.263, "standard_error": 0.009}, "r2scan_gap_ev": {"mean": 2.858, "standard_error": 0.302}, "hse06_gap_ev": {"mean": 3.83, "standard_error": 0.314}, "each_glass_density_g_per_cm3": [3.399, 3.388, 3.317, 3.376, 3.358, 3.267, 3.434, 3.302, 3.396, 3.367, 3.404, 3.372, 3.32, 3.392, 3.438, 3.497], "neighbours": {"Si": {"O": {"number": 2.604, "distance_angstrom": 1.634}, "N": {"number": 1.396, "distance_angstrom": 1.734}}, "Ta": {"O": {"number": 2.768, "distance_angstrom": 1.982}, "N": {"number": 2.232, "distance_angstrom": 2.027}}}, "small_cells": {"asked": 6, "relaxed": 6, "with_hse06": 6, "whose_relaxation_ended_early": 0, "with_crystalline_order": 0}, "run_times": ["a learned potential's quench at 7 K/ps in LAMMPS, 4 melts to a run, 4 runs (397 to 402 atoms): 3,933 to 5,112 s each on 4 vCPUs (AMD EPYC).", "a learned potential's quench of 6 small cells in LAMMPS (76 atoms): 317 s on 4 vCPUs (AMD EPYC).", "r²SCAN relaxation, 6 runs (76 to 84 atoms): 29 to 123 s each on 16 vCPUs (AMD EPYC, Intel Xeon).", "r²SCAN single point, 6 runs (76 to 84 atoms): 6 to 18 s each on 16 vCPUs (AMD EPYC, Intel Xeon).", "HSE06 single point, 6 runs (76 to 84 atoms): 12 to 41 s each on 16 vCPUs (AMD EPYC, Intel Xeon)."]}